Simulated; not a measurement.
{"formula": "Rb2PaO4", "space_group": "I4/mmm", "property": "Bader charges", "method": {"name": "r²SCAN, with Bader's analysis of the density", "program": "our DFT code", "known_error": "In our tests on over 100 crystals, our DFT code's and VASP's mean charges of an element differed by 0.01 e in the median, and by about 0.3 e at most, in perchlorates, where our DFT code's match a calculation with all the electrons."}, "notes": ["Sites are numbered by element in the order of the structure's list, and are given only where an element's atoms differ by 0.05 e or more.", "A Bader charge is not an oxidation state: in a salt it's usually smaller, and in an alloy it also counts how the atoms share the space.", "Our own script averages the atoms' charges, and gives any maximum of the density on a bond between two like atoms of a non-metal or metalloid to those atoms.", "Electrons between the atoms, as in an electride, count as an atom's unless the density has a maximum there.", "The values leave out spin–orbit coupling.", "The remaining notes are on the crystal's structure and ground state.", "Few compounds of Pa have been made, so a missing competing phase is likelier than usual.", "Without a U, r²SCAN can turn an insulating oxide or halide with moments into a metal.", "r²SCAN can give a metal moments that are too large, or that the real one lacks, and can choose the wrong order."], "caution": "The crystal's structure or ground state is in some doubt; see the notes after the results.", "structure": {"cell": {"a": 4.436, "c": 13.986}, "sites": [["Rb", "4e", 0, 0, 0.3478], ["Pa", "2a", 0, 0, 0], ["O", "4c", 0, 0.5, 0], ["O", "4e", 0, 0, 0.1437]], "relaxed_in": "r²SCAN", "starting_structure": "a calculated one from the Alexandria database"}, "values": {"mean_charges_e": {"Rb": 0.86, "Pa": 2.94, "O": -1.16}, "charges_of_unlike_sites_e": {"O1": -1.23, "O2": -1.1}, "mean_basin_volumes_Å3": {"Rb": 26.3, "Pa": 15.2, "O": 17.0}}, "ground_state": {"method": "r²SCAN", "program": "our DFT code", "energy_above_hull_meV_per_atom": 72, "magnetic_order": "ferromagnetic", "kind_of_order_is_decided_in_this_method": false}, "notes_on_the_results": {"notes": ["The remaining notes are on the crystal's structure and ground state.", "The magnetic order is undecided, since the lowest states are too close to rank with confidence.", "Spin–orbit coupling takes the ground state's density of states at the Fermi level from 0.23 to 0.46 per eV per atom.", "Spin–orbit coupling takes the ground state's largest spin moment from 0.27 to 0.07 μB."]}, "run_times": {"this_property": ["Our DFT code, r²SCAN single point with Bader charges (7 atoms, 784 k-points, spin-polarised): 23 s on 4 vCPUs (AMD EPYC)."]}}